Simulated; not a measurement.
{"formula": "Sr2Co2O5", "space_group": "Cc", "property": "the elastic constants, and the bulk, shear and Young's moduli", "method": {"name": "small strains, starting from the crystal as relaxed in r²SCAN", "program": "VASP 6.6.1", "run_in": "r²SCAN", "as_run": ["VASP strained the relaxed crystal, in r²SCAN."], "in_general": "The cell is strained slightly along each independent direction, its atoms are relaxed, and the elastic constants are read from the stresses, in the ground state's own method and magnetic order. The moduli are Hill's means for a dense polycrystal at 0 K. They say how a perfect crystal gives at first, and nothing of when it yields or breaks. Our DFT code, VASP or ABINIT gives the forces and stresses, and our own scripts fit the constants to them. Outside our DFT code they also relax the atoms, and they correct VASP's stress for its cutoff."}, "notes": ["VASP strained the relaxed crystal, in r²SCAN."], "structure": {"cell": {"a": 16.647, "b": 5.579, "c": 5.454, "beta": 108.98}, "sites": [["Sr", "4a", 0, 0.2391, 0], ["Sr", "4a", 0.2229, 0.2599, 0.2213], ["Co", "4a", 0.118, 0.2511, 0.6206], ["Co", "4a", 0.3606, 0.1915, 0.8291], ["O", "4a", 0.105, 0.4867, 0.8407], ["O", "4a", 0.118, 0.0171, 0.3822], ["O", "4a", 0.2503, 0.2889, 0.761], ["O", "4a", 0.3604, 0.1123, 0.4903], ["O", "4a", 0.4663, 0.2986, 0.9854]], "relaxed_in": "r²SCAN", "starting_structure": "a measured one from the Crystallography Open Database"}, "values": {"bulk_modulus_in_GPa": 106, "shear_modulus_in_GPa": 46, "Young's_modulus_in_GPa": 120}, "notes_on_the_results": {"notes": ["Elastic constants in GPa (atoms relaxed under strains of about 1%, x along a and y in the plane of a and b): C₁₁ = 150, C₁₂ = 87.1, C₁₃ = 70.7, C₂₂ = 166, C₂₃ = 69.3, C₃₃ = 191, C₄₄ = 47.9, C₅₅ = 45.8, C₆₆ = 56.9, C₁₅ = −21.9, C₂₅ = 8.8, C₃₅ = −2.8, C₄₆ = 1.7.", "A polycrystal, by Hill's mean: bulk modulus 106 GPa, shear modulus 46.0 GPa, Young's modulus 120 GPa, Poisson's ratio 0.31."]}, "run_times": {"this_calculation": ["The learned potential PET-OMat, finite-difference Hessian to precondition DFT's relaxation, 9 runs (18 atoms): 10 to 19 s each on 4 vCPUs (AMD EPYC), summing to 2.5 min.", "VASP, r²SCAN relaxation in a fixed cell for the elastic constants, 9 runs (18 atoms, 224 k-points, spin-polarised): from 54 min (3 steps) to 2.9 h (7 steps) on 32 vCPUs, summing to 17 h.", "VASP, r²SCAN single point for the elastic constants (18 atoms, 224 k-points, spin-polarised): 10 min on 32 vCPUs (Intel Xeon).", "Together these used 542 vCPU-hours."]}}